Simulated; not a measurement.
{"material": "amorphous Si₀.₈Ti₀.₂O₁.₇₁N₀.₁₉ on GaSb", "family": "amorphous insulators on silicon, germanium and other cubic channels", "design": {"channel": "GaSb", "host": "Si", "guest": "Ti", "share": 0.2, "nitrogen": 0.1}, "what": "one periodic stack of amorphous Si₀.₈Ti₀.₂O₁.₇₁N₀.₁₉ and GaSb(001), with two interfaces", "formula": "Ga48Ti12N12O114Sb40Si48", "method": "A stack is periodic, with two abrupt interfaces on GaSb(001), and has no native oxide, interlayer, hydrogen or fixed charge. Both of the channel's faces end in Ga. The insulator has just enough extra anions to take the electrons of the faces' cut bonds. The insulator was melted and quenched between the faces by the learned potential PET-MAD, with every mass set to 25 u, under restraints that keep the channel whole, its back bonds free of anions, the anions apart and the film unpolarised. Then r²SCAN relaxed it for up to about eight steps at one k-point, with the channel's inner planes held, and lined up the two sides by the potentials at their atoms. The insulator's edges are medians over 6 cells of the glass alone, which PET-MAD quenched and r²SCAN relaxed. They are from PBE0 with 1/ε∞ of exact exchange, in one snapshot of PET-MAD's zero-point and 300 K vibrations. The channel's edges are HSE06's at r²SCAN's lattice, with the valence edge raised as spin–orbit coupling raises r²SCAN's. The code is our DFT code, but for the channel's lattice and spin–orbit shift and the glass's ε∞, which are VASP's.", "check_against_measurements": {"summary": "This method failed its check, against internal photoemission from one group on 12 channels and photoemission from seven groups on silicon. Between channels, a change in the insulator's conduction edge over the channel's valence edge was 0.68 eV off (root mean square), where 0.5 was allowed and predicting no change gives 0.70. A change of insulator was 0.69 eV off for electrons, against 0.64, and 0.87 for holes, against 0.92. Without silica, both were about twice as far off as predicting no change. Against internal photoemission, the conduction edges of insulators other than silica lay 0.5 eV too low on silicon, on average, and 0.5 eV too high on germanium. Barriers for holes were 0.7 eV too high on average, and Al₂O₃'s and HfO₂'s on silicon 0.9 to 2.3 eV too high. Nine of the alloy channels weren't compared, SiGe among them. The channel's gap, which the barrier for electrons subtracts, is unchecked, as are the density, the permittivity and the bonds.", "properties": {}}, "caveats": ["The potential feels no long-range field, and it sets where the ions near the interface end up, and so the interface's dipole. Melting eight pairs again in r²SCAN moved their mean barriers by up to 0.7 eV, and the standard errors leave that out.", "A stack has a gap if r²SCAN gives it over 0.3 eV at its one k-point. The others are averaged in, and the mean is unsound if they are the majority.", "By our own rule, a cell is partly crystallised if its cations' strongest Bragg peak is over half a perfect crystal's. Glassy ones have 0.15 to 0.4 of it, and some lie between.", "The hybrid's gaps of these glasses can miss those of real films by about 2 eV either way. Silica's is 9.9 eV against a measured 8.9 (Afanas'ev and Stesmans, 2000)."], "this_stack": {"electron_barrier_ev": 2.965, "hole_barrier_ev": 3.396, "r2scan_gap_at_one_k_point_ev": 0.866}, "mean_of_all_stacks": {"electron_barrier_ev": 2.728, "hole_barrier_ev": 3.629, "percent_with_a_gap": 70.0}, "partly_crystallised": false, "strongest_bragg_peak_of_the_cations": 0.174, "mean_atom_of_the_channel_faces": {"bonds_to_insulator_anions": 1.562, "bonds_to_insulator_cations": 0.0, "bonds_along_the_face": 0.0, "share_with_under_four_bonds": 0.438}, "largest_force_left_ev_angstrom": 0.058, "quench_ps": 13.8, "structure_from_learned_potential": {"lattice_angstrom": [[12.272, 0.0, 0.0], [0.0, 12.272, 0.0], [0.0, 0.0, 34.797]], "sites_fractional": [["Ga", 0.9923, 0.007, 0.4429], ["Ga", 0.2863, 0.3067, 0.436], ["Ga", 0.9671, 0.4564, 0.4559], ["Ga", 0.2887, 0.778, 0.4431], ["Ga", 0.4687, 0.972, 0.4297], ["Ga", 0.7822, 0.2669, 0.4478], ["Ga", 0.4733, 0.4771, 0.4314], ["Ga", 0.725, 0.7082, 0.4367], ["Sb", 0.1162, 0.3842, 0.3999], ["Sb", 0.3712, 0.1364, 0.3974], ["Sb", 0.1254, 0.8743, 0.4029], ["Sb", 0.3729, 0.6321, 0.3941], ["Sb", 0.6386, 0.3746, 0.3994], ["Sb", 0.8685, 0.1252, 0.3966], ["Sb", 0.6315, 0.8695, 0.397], ["Sb", 0.8826, 0.606, 0.4011], ["Ga", 0.0, 0.2477, 0.3544], ["Ga", 0.244, 0.9986, 0.3549], ["Ga", 0.0018, 0.7491, 0.3563], ["Ga", 0.247, 0.5, 0.3529], ["Ga", 0.5069, 0.2541, 0.3539], ["Ga", 0.7517, 0.0013, 0.3522], ["Ga", 0.5019, 0.7492, 0.3514], ["Ga", 0.7502, 0.5012, 0.3529], ["Sb", 0.125, 0.125, 0.3086], ["Sb", 0.375, 0.375, 0.3086], ["Sb", 0.125, 0.625, 0.3086], ["Sb", 0.375, 0.875, 0.3086], ["Sb", 0.625, 0.125, 0.3086], ["Sb", 0.875, 0.375, 0.3086], ["Sb", 0.625, 0.625, 0.3086], ["Sb", 0.875, 0.875, 0.3086], ["Ga", 0.0, 0.0, 0.2645], ["Ga", 0.25, 0.25, 0.2645], ["Ga", 0.0, 0.5, 0.2645], ["Ga", 0.25, 0.75, 0.2645], ["Ga", 0.5, 0.0, 0.2645], ["Ga", 0.75, 0.25, 0.2645], ["Ga", 0.5, 0.5, 0.2645], ["Ga", 0.75, 0.75, 0.2645], ["Sb", 0.125, 0.375, 0.2204], ["Sb", 0.375, 0.125, 0.2204], ["Sb", 0.125, 0.875, 0.2204], ["Sb", 0.375, 0.625, 0.2204], ["Sb", 0.625, 0.375, 0.2204], ["Sb", 0.875, 0.125, 0.2204], ["Sb", 0.625, 0.875, 0.2204], ["Sb", 0.875, 0.625, 0.2204], ["Ga", 0.0, 0.25, 0.1763], ["Ga", 0.25, 0.0, 0.1763], ["Ga", 0.0, 0.75, 0.1763], ["Ga", 0.25, 0.5, 0.1763], ["Ga", 0.5, 0.25, 0.1763], ["Ga", 0.75, 0.0, 0.1763], ["Ga", 0.5, 0.75, 0.1763], ["Ga", 0.75, 0.5, 0.1763], ["Sb", 0.125, 0.125, 0.1323], ["Sb", 0.375, 0.375, 0.1323], ["Sb", 0.125, 0.625, 0.1323], ["Sb", 0.375, 0.875, 0.1323], ["Sb", 0.625, 0.125, 0.1323], ["Sb", 0.875, 0.375, 0.1323], ["Sb", 0.625, 0.625, 0.1323], ["Sb", 0.875, 0.875, 0.1323], ["Ga", 0.0059, 0.9951, 0.0856], ["Ga", 0.2577, 0.2424, 0.094], ["Ga", 0.9962, 0.5043, 0.0861], ["Ga", 0.2396, 0.7589, 0.0909], ["Ga", 0.5033, 0.9962, 0.0904], ["Ga", 0.7545, 0.2459, 0.0885], ["Ga", 0.4932, 0.5069, 0.0884], ["Ga", 0.7563, 0.7393, 0.0862], ["Sb", 0.156, 0.3824, 0.0534], ["Sb", 0.3575, 0.105, 0.0518], ["Sb", 0.1168, 0.8542, 0.0405], ["Sb", 0.3706, 0.649, 0.0478], ["Sb", 0.6104, 0.3606, 0.049], ["Sb", 0.8928, 0.1369, 0.0414], ["Sb", 0.6169, 0.865, 0.0464], ["Sb", 0.8668, 0.612, 0.0354], ["Ga", 0.0309, 0.2862, 0.0066], ["Ga", 0.2578, 0.9715, 0.001], ["Ga", 0.0062, 0.7233, 0.9845], ["Ga", 0.2835, 0.4963, 0.0057], ["Ga", 0.5133, 0.195, 0.0141], ["Ga", 0.7731, 0.9737, 0.0149], ["Ga", 0.4561, 0.7949, 0.9979], ["Ga", 0.7281, 0.4605, 0.9991], ["N", 0.991, 0.3843, 0.9694], ["Ti", 0.5892, 0.6764, 0.9171], ["Si", 0.8781, 0.6619, 0.7064], ["O", 0.2076, 0.7981, 0.5404], ["O", 0.7313, 0.263, 0.683], ["O", 0.435, 0.0214, 0.775], ["O", 0.5875, 0.6335, 0.5497], ["Si", 0.9203, 0.979, 0.5258], ["O", 0.3863, 0.2067, 0.8713], ["Si", 0.6077, 0.2083, 0.5144], ["Ti", 0.8608, 0.4979, 0.5725], ["O", 0.7829, 0.3286, 0.9801], ["O", 0.3107, 0.7499, 0.718], ["O", 0.9378, 0.0143, 0.9236], ["O", 0.5352, 0.5025, 0.6801], ["Si", 0.1993, 0.3517, 0.8994], ["Ti", 0.1822, 0.9062, 0.6372], ["Ti", 0.412, 0.4932, 0.8646], ["O", 0.2866, 0.6842, 0.4824], ["N", 0.517, 0.0049, 0.9108], ["O", 0.4222, 0.2217, 0.7977], ["N", 0.1115, 0.4339, 0.6568], ["O", 0.2765, 0.1449, 0.5554], ["O", 0.8125, 0.9582, 0.8211], ["O", 0.0038, 0.7873, 0.8155], ["O", 0.0587, 0.8756, 0.88], ["O", 0.093, 0.0315, 0.6453], ["O", 0.3294, 0.3711, 0.6447], ["Si", 0.2646, 0.1607, 0.8626], ["O", 0.6461, 0.6405, 0.6366], ["O", 0.0151, 0.7086, 0.5442], ["O", 0.817, 0.7215, 0.6711], ["Si", 0.0232, 0.7834, 0.7698], ["Ti", 0.4884, 0.8906, 0.7604], ["O", 0.8319, 0.3569, 0.5851], ["Si", 0.0565, 0.5872, 0.5303], ["O", 0.5946, 0.0853, 0.5304], ["Si", 0.2674, 0.6853, 0.5278], ["Si", 0.9916, 0.8733, 0.7095], ["O", 0.6719, 0.2029, 0.4745], ["O", 0.0497, 0.908, 0.7518], ["O", 0.8393, 0.5936, 0.6107], ["O", 0.2667, 0.1513, 0.7529], ["O", 0.39, 0.9153, 0.8501], ["Ti", 0.7818, 0.4705, 0.8723], ["O", 0.1835, 0.2664, 0.8635], ["O", 0.7214, 0.7643, 0.8293], ["Ti", 0.2068, 0.8423, 0.7342], ["O", 0.4069, 0.9694, 0.5391], ["Ti", 0.0552, 0.518, 0.8572], ["O", 0.2123, 0.2724, 0.938], ["O", 0.3752, 0.1343, 0.9527], ["Si", 0.0199, 0.4586, 0.6897], ["O", 0.4184, 0.3506, 0.7226], ["O", 0.7361, 0.5462, 0.8137], ["Si", 0.4697, 0.2592, 0.8394], ["O", 0.268, 0.0927, 0.8234], ["O", 0.0466, 0.843, 0.9555], ["Ti", 0.9965, 0.2137, 0.4987], ["Si", 0.5274, 0.5936, 0.6459], ["Si", 0.317, 0.8469, 0.8162], ["O", 0.1829, 0.3045, 0.5957], ["O", 0.7918, 0.5924, 0.7328], ["O", 0.735, 0.7674, 0.5286], ["O", 0.8268, 0.4369, 0.9197], ["O", 0.4602, 0.07, 0.5932], ["O", 0.4564, 0.6906, 0.664], ["N", 0.7413, 0.1196, 0.8897], ["Si", 0.6723, 0.6438, 0.8346], ["O", 0.6601, 0.6375, 0.4758], ["O", 0.832, 0.8631, 0.9856], ["O", 0.9088, 0.511, 0.8552], ["O", 0.06, 0.1295, 0.4635], ["O", 0.0046, 0.6052, 0.9521], ["O", 0.3775, 0.663, 0.552], ["O", 0.6408, 0.3638, 0.6196], ["N", 0.9042, 0.3268, 0.4736], ["O", 0.7743, 0.1658, 0.8137], ["O", 0.0689, 0.4418, 0.7334], ["Si", 0.0684, 0.4899, 0.9489], ["N", 0.0923, 0.4407, 0.9027], ["O", 0.7031, 0.1829, 0.6132], ["Si", 0.3917, 0.7892, 0.6835], ["O", 0.0501, 0.2684, 0.7774], ["O", 0.9704, 0.5819, 0.69], ["O", 0.2295, 0.0864, 0.8996], ["O", 0.6719, 0.2846, 0.5447], ["O", 0.5197, 0.7845, 0.8926], ["O", 0.5812, 0.1879, 0.8462], ["O", 0.0278, 0.9246, 0.5455], ["Si", 0.0867, 0.8135, 0.5594], ["Si", 0.2453, 0.1435, 0.9416], ["O", 0.8941, 0.4162, 0.7762], ["Ti", 0.3919, 0.276, 0.6786], ["O", 0.2221, 0.7921, 0.8416], ["O", 0.136, 0.7238, 0.7606], ["O", 0.6235, 0.9402, 0.8577], ["O", 0.6069, 0.9064, 0.5689], ["N", 0.0768, 0.1273, 0.7148], ["Si", 0.0276, 0.3985, 0.7743], ["Si", 0.7084, 0.2088, 0.8512], ["O", 0.0002, 0.4979, 0.5584], ["O", 0.1865, 0.5835, 0.5381], ["O", 0.4147, 0.4592, 0.9816], ["O", 0.4682, 0.5761, 0.7594], ["Si", 0.4103, 0.3692, 0.5108], ["O", 0.0999, 0.8349, 0.6863], ["O", 0.3159, 0.845, 0.6519], ["N", 0.4208, 0.778, 0.793], ["Ti", 0.7685, 0.4837, 0.7655], ["O", 0.9227, 0.172, 0.6601], ["O", 0.4674, 0.4703, 0.5329], ["O", 0.0832, 0.6585, 0.868], ["Si", 0.4733, 0.5769, 0.5607], ["N", 0.3929, 0.9228, 0.9764], ["O", 0.741, 0.3337, 0.8588], ["Si", 0.9858, 0.8888, 0.918], ["O", 0.9109, 0.38, 0.6857], ["O", 0.7787, 0.5518, 0.533], ["O", 0.2431, 0.9777, 0.7086], ["O", 0.5609, 0.0895, 0.9806], ["O", 0.3054, 0.4262, 0.8923], ["Si", 0.461, 0.0322, 0.9557], ["O", 0.9565, 0.0805, 0.783], ["O", 0.9361, 0.1087, 0.8576], ["Si", 0.3399, 0.0397, 0.5726], ["Si", 0.4384, 0.6411, 0.7985], ["Si", 0.2164, 0.261, 0.5532], ["O", 0.6443, 0.4177, 0.7499], ["O", 0.1077, 0.2641, 0.5276], ["O", 0.2822, 0.1772, 0.6811], ["Si", 0.8749, 0.3407, 0.9471], ["Si", 0.7658, 0.6888, 0.6299], ["O", 0.4732, 0.549, 0.6063], ["O", 0.3854, 0.8832, 0.4555], ["O", 0.5449, 0.6338, 0.8281], ["Si", 0.2022, 0.3725, 0.6338], ["O", 0.8145, 0.9483, 0.5516], ["Si", 0.6538, 0.0185, 0.8999], ["O", 0.4916, 0.5478, 0.9119], ["O", 0.2996, 0.346, 0.5338], ["O", 0.9027, 0.227, 0.9241], ["Si", 0.0051, 0.0771, 0.6749], ["Si", 0.4936, 0.9067, 0.8769], ["O", 0.6905, 0.6065, 0.8802], ["Si", 0.9966, 0.172, 0.7518], ["Si", 0.6444, 0.2549, 0.6481], ["Si", 0.6904, 0.645, 0.5215], ["O", 0.1857, 0.5082, 0.9683], ["O", 0.9143, 0.9402, 0.4811], ["N", 0.4903, 0.3918, 0.8436], ["O", 0.8838, 0.214, 0.7321], ["N", 0.3806, 0.3971, 0.4633], ["O", 0.4912, 0.6739, 0.9641], ["O", 0.7616, 0.7967, 0.6034], ["O", 0.9284, 0.9737, 0.6902], ["O", 0.0853, 0.4595, 0.8103], ["O", 0.2575, 0.9072, 0.7811], ["Si", 0.7802, 0.8371, 0.9439], ["O", 0.6291, 0.9013, 0.7811], ["N", 0.9255, 0.7669, 0.7339], ["Si", 0.2158, 0.1048, 0.7133], ["O", 0.1802, 0.08, 0.9748], ["O", 0.2544, 0.977, 0.5985], ["O", 0.0259, 0.5596, 0.4863], ["O", 0.1021, 0.8172, 0.6057], ["Si", 0.3478, 0.1175, 0.7864], ["O", 0.9244, 0.1124, 0.5269], ["O", 0.6962, 0.7367, 0.9453], ["Si", 0.8727, 0.0779, 0.8176], ["Si", 0.7287, 0.8558, 0.5635], ["Si", 0.0936, 0.7792, 0.8505], ["Ti", 0.5138, 0.4622, 0.7293], ["Si", 0.7009, 0.8908, 0.8188], ["Si", 0.8622, 0.2585, 0.6887], ["Si", 0.497, 0.5358, 0.9595], ["Si", 0.5256, 0.0052, 0.558], ["O", 0.7133, 0.9457, 0.932], ["O", 0.6263, 0.5163, 0.9649], ["O", 0.4867, 0.2615, 0.5113], ["O", 0.8741, 0.8149, 0.9126], ["O", 0.3502, 0.5832, 0.8262], ["O", 0.5258, 0.2251, 0.6644], ["Si", 0.883, 0.1155, 0.9003], ["O", 0.4803, 0.8631, 0.7095], ["Si", 0.7158, 0.2962, 0.5875]]}, "structure_after_r2scan": {"lattice_angstrom": [[12.272, 0.0, 0.0], [0.0, 12.272, 0.0], [0.0, 0.0, 34.797]], "sites_fractional": [["Ga", 0.9934, 0.0164, 0.4378], ["Ga", 0.283, 0.3114, 0.4345], ["Ga", 0.9648, 0.467, 0.4527], ["Ga", 0.2853, 0.7792, 0.4399], ["Ga", 0.4678, 0.9776, 0.4305], ["Ga", 0.7838, 0.2747, 0.4433], ["Ga", 0.4705, 0.4857, 0.4303], ["Ga", 0.724, 0.7176, 0.4332], ["Sb", 0.1159, 0.3898, 0.3988], ["Sb", 0.3716, 0.1405, 0.3975], ["Sb", 0.1255, 0.879, 0.4016], ["Sb", 0.3732, 0.6368, 0.3915], ["Sb", 0.6375, 0.3837, 0.3988], ["Sb", 0.8685, 0.1318, 0.3931], ["Sb", 0.6304, 0.8793, 0.3964], ["Sb", 0.8809, 0.6129, 0.3995], ["Ga", 0.0043, 0.2519, 0.3533], ["Ga", 0.2466, 0.0013, 0.3545], ["Ga", 0.0036, 0.752, 0.3556], ["Ga", 0.2482, 0.5007, 0.3521], ["Ga", 0.5092, 0.2566, 0.3541], ["Ga", 0.753, 0.0035, 0.3509], ["Ga", 0.5063, 0.7538, 0.3508], ["Ga", 0.7515, 0.5047, 0.3518], ["Sb", 0.125, 0.125, 0.3086], ["Sb", 0.375, 0.375, 0.3086], ["Sb", 0.125, 0.625, 0.3086], ["Sb", 0.375, 0.875, 0.3086], ["Sb", 0.625, 0.125, 0.3086], ["Sb", 0.875, 0.375, 0.3086], ["Sb", 0.625, 0.625, 0.3086], ["Sb", 0.875, 0.875, 0.3086], ["Ga", 0.0, 0.0, 0.2645], ["Ga", 0.25, 0.25, 0.2645], ["Ga", 0.0, 0.5, 0.2645], ["Ga", 0.25, 0.75, 0.2645], ["Ga", 0.5, 0.0, 0.2645], ["Ga", 0.75, 0.25, 0.2645], ["Ga", 0.5, 0.5, 0.2645], ["Ga", 0.75, 0.75, 0.2645], ["Sb", 0.125, 0.375, 0.2204], ["Sb", 0.375, 0.125, 0.2204], ["Sb", 0.125, 0.875, 0.2204], ["Sb", 0.375, 0.625, 0.2204], ["Sb", 0.625, 0.375, 0.2204], ["Sb", 0.875, 0.125, 0.2204], ["Sb", 0.625, 0.875, 0.2204], ["Sb", 0.875, 0.625, 0.2204], ["Ga", 0.0, 0.25, 0.1763], ["Ga", 0.25, 0.0, 0.1763], ["Ga", 0.0, 0.75, 0.1763], ["Ga", 0.25, 0.5, 0.1763], ["Ga", 0.5, 0.25, 0.1763], ["Ga", 0.75, 0.0, 0.1763], ["Ga", 0.5, 0.75, 0.1763], ["Ga", 0.75, 0.5, 0.1763], ["Sb", 0.125, 0.125, 0.1323], ["Sb", 0.375, 0.375, 0.1323], ["Sb", 0.125, 0.625, 0.1323], ["Sb", 0.375, 0.875, 0.1323], ["Sb", 0.625, 0.125, 0.1323], ["Sb", 0.875, 0.375, 0.1323], ["Sb", 0.625, 0.625, 0.1323], ["Sb", 0.875, 0.875, 0.1323], ["Ga", 0.0047, 0.9963, 0.0843], ["Ga", 0.255, 0.2449, 0.0924], ["Ga", 0.9946, 0.5067, 0.0854], ["Ga", 0.2393, 0.7588, 0.0896], ["Ga", 0.4999, 0.9986, 0.0899], ["Ga", 0.7539, 0.2461, 0.088], ["Ga", 0.4931, 0.5066, 0.0878], ["Ga", 0.7551, 0.7395, 0.0849], ["Sb", 0.1526, 0.3852, 0.0508], ["Sb", 0.3533, 0.1047, 0.0493], ["Sb", 0.1157, 0.8547, 0.0378], ["Sb", 0.3712, 0.6488, 0.0458], ["Sb", 0.6074, 0.3574, 0.0478], ["Sb", 0.8902, 0.1391, 0.039], ["Sb", 0.6135, 0.8672, 0.0451], ["Sb", 0.8643, 0.6117, 0.0329], ["Ga", 0.0201, 0.2945, 0.0045], ["Ga", 0.2558, 0.971, 0.9969], ["Ga", 0.0023, 0.7262, 0.9809], ["Ga", 0.2782, 0.5, 0.0025], ["Ga", 0.5099, 0.1932, 0.0114], ["Ga", 0.7667, 0.9794, 0.0126], ["Ga", 0.4562, 0.7964, 0.9954], ["Ga", 0.7236, 0.4582, 0.9976], ["N", 0.985, 0.3876, 0.9651], ["Ti", 0.5793, 0.6836, 0.9117], ["Si", 0.8789, 0.6704, 0.6995], ["O", 0.2073, 0.8006, 0.5359], ["O", 0.7212, 0.2741, 0.6774], ["O", 0.4366, 0.0411, 0.7687], ["O", 0.5864, 0.649, 0.5447], ["Si", 0.9236, 0.988, 0.5202], ["O", 0.382, 0.2127, 0.866], ["Si", 0.6044, 0.2024, 0.5055], ["Ti", 0.8498, 0.4981, 0.5664], ["O", 0.7776, 0.3293, 0.9762], ["O", 0.3002, 0.7585, 0.7087], ["O", 0.9282, 0.018, 0.9181], ["O", 0.5282, 0.5156, 0.6751], ["Si", 0.1911, 0.351, 0.8958], ["Ti", 0.1803, 0.9265, 0.6322], ["Ti", 0.4057, 0.4955, 0.8637], ["O", 0.2792, 0.6818, 0.478], ["N", 0.5094, 0.0087, 0.9059], ["O", 0.4112, 0.2391, 0.7928], ["N", 0.0975, 0.429, 0.6494], ["O", 0.2778, 0.1504, 0.5435], ["O", 0.7997, 0.9699, 0.8135], ["O", 0.9935, 0.7942, 0.8088], ["O", 0.0457, 0.8782, 0.8751], ["O", 0.085, 0.0478, 0.6394], ["O", 0.321, 0.3797, 0.6379], ["Si", 0.2609, 0.1646, 0.8576], ["O", 0.6411, 0.6578, 0.6341], ["O", 0.0123, 0.718, 0.5421], ["O", 0.8225, 0.73, 0.6631], ["Si", 0.019, 0.7947, 0.7634], ["Ti", 0.4706, 0.9009, 0.7557], ["O", 0.8248, 0.3548, 0.5771], ["Si", 0.0492, 0.5962, 0.5274], ["O", 0.5775, 0.0756, 0.5145], ["Si", 0.2629, 0.6853, 0.5235], ["Si", 0.9875, 0.8853, 0.7032], ["O", 0.6728, 0.2024, 0.4666], ["O", 0.0465, 0.9193, 0.7456], ["O", 0.824, 0.5932, 0.6045], ["O", 0.2614, 0.1615, 0.747], ["O", 0.3835, 0.921, 0.8434], ["Ti", 0.7746, 0.4769, 0.8689], ["O", 0.1767, 0.2679, 0.8592], ["O", 0.7234, 0.7764, 0.8261], ["Ti", 0.2029, 0.8538, 0.7266], ["O", 0.398, 0.9634, 0.534], ["Ti", 0.0496, 0.5216, 0.8527], ["O", 0.2039, 0.2697, 0.9337], ["O", 0.3698, 0.1344, 0.9489], ["Si", 0.014, 0.463, 0.6842], ["O", 0.4154, 0.356, 0.7157], ["O", 0.7438, 0.5606, 0.8079], ["Si", 0.4635, 0.2693, 0.8344], ["O", 0.2649, 0.1002, 0.8175], ["O", 0.0376, 0.8467, 0.9513], ["Ti", 0.0029, 0.2238, 0.4933], ["Si", 0.5231, 0.6059, 0.6408], ["Si", 0.3093, 0.8543, 0.8095], ["O", 0.1788, 0.2985, 0.5897], ["O", 0.7904, 0.603, 0.7257], ["O", 0.7376, 0.7738, 0.5204], ["O", 0.8187, 0.4411, 0.9159], ["O", 0.4628, 0.0822, 0.5816], ["O", 0.4466, 0.7027, 0.6557], ["N", 0.7328, 0.1261, 0.8836], ["Si", 0.6743, 0.6549, 0.8282], ["O", 0.6524, 0.6428, 0.47], ["O", 0.82, 0.871, 0.9815], ["O", 0.9037, 0.5147, 0.852], ["O", 0.0619, 0.1404, 0.4571], ["O", 0.0011, 0.6095, 0.9476], ["O", 0.3745, 0.6606, 0.5463], ["O", 0.6335, 0.3597, 0.6108], ["N", 0.9062, 0.3334, 0.4691], ["O", 0.7698, 0.1789, 0.8081], ["O", 0.0661, 0.4457, 0.7275], ["Si", 0.0634, 0.4932, 0.945], ["N", 0.0865, 0.4433, 0.8985], ["O", 0.7021, 0.18, 0.6098], ["Si", 0.3861, 0.8019, 0.6765], ["O", 0.0416, 0.2764, 0.7728], ["O", 0.9718, 0.5892, 0.6841], ["O", 0.2289, 0.0875, 0.894], ["O", 0.6725, 0.2614, 0.539], ["O", 0.5096, 0.7881, 0.8853], ["O", 0.5746, 0.1962, 0.8392], ["O", 0.0323, 0.9326, 0.5384], ["Si", 0.0878, 0.8226, 0.555], ["Si", 0.2407, 0.1414, 0.9368], ["O", 0.8902, 0.428, 0.77], ["Ti", 0.3858, 0.2851, 0.6717], ["O", 0.2069, 0.8093, 0.833], ["O", 0.1346, 0.7389, 0.7551], ["O", 0.6141, 0.9477, 0.8518], ["O", 0.6078, 0.9124, 0.5601], ["N", 0.0687, 0.1399, 0.7094], ["Si", 0.0225, 0.4066, 0.7688], ["Si", 0.7013, 0.217, 0.8456], ["O", 0.9903, 0.5047, 0.5539], ["O", 0.1791, 0.5872, 0.5349], ["O", 0.4092, 0.4647, 0.9782], ["O", 0.4456, 0.5756, 0.7545], ["Si", 0.4159, 0.3765, 0.5071], ["O", 0.0956, 0.8482, 0.6797], ["O", 0.315, 0.8642, 0.6449], ["N", 0.4079, 0.7809, 0.7867], ["Ti", 0.7652, 0.497, 0.7595], ["O", 0.9137, 0.1854, 0.6551], ["O", 0.4814, 0.4776, 0.5265], ["O", 0.0779, 0.664, 0.8609], ["Si", 0.4766, 0.5831, 0.5552], ["N", 0.3917, 0.9225, 0.9726], ["O", 0.7334, 0.3424, 0.8537], ["Si", 0.9757, 0.8918, 0.9139], ["O", 0.8995, 0.3919, 0.682], ["O", 0.7721, 0.555, 0.526], ["O", 0.2342, 0.9911, 0.7005], ["O", 0.5573, 0.0907, 0.9765], ["O", 0.2986, 0.4242, 0.8891], ["Si", 0.4568, 0.0334, 0.9518], ["O", 0.9487, 0.0881, 0.7772], ["O", 0.9274, 0.1134, 0.8522], ["Si", 0.3384, 0.0489, 0.5648], ["Si", 0.4337, 0.6468, 0.7937], ["Si", 0.222, 0.2691, 0.5468], ["O", 0.6379, 0.4341, 0.7451], ["O", 0.1228, 0.2827, 0.5167], ["O", 0.2722, 0.1907, 0.6748], ["Si", 0.8683, 0.3438, 0.9429], ["Si", 0.7619, 0.6961, 0.6236], ["O", 0.4783, 0.5551, 0.6006], ["O", 0.3841, 0.8817, 0.4521], ["O", 0.5538, 0.6485, 0.8138], ["Si", 0.1932, 0.3711, 0.6276], ["O", 0.8171, 0.955, 0.5454], ["Si", 0.6454, 0.0248, 0.8944], ["O", 0.4903, 0.5493, 0.9092], ["O", 0.3145, 0.3565, 0.5354], ["O", 0.8951, 0.2317, 0.9189], ["Si", 0.9971, 0.091, 0.6694], ["Si", 0.4852, 0.9128, 0.8712], ["O", 0.6791, 0.6132, 0.8738], ["Si", 0.9876, 0.1813, 0.7468], ["Si", 0.6374, 0.2569, 0.642], ["Si", 0.6872, 0.652, 0.5152], ["O", 0.1807, 0.5097, 0.9647], ["O", 0.9136, 0.9508, 0.4756], ["N", 0.4876, 0.4014, 0.8403], ["O", 0.8742, 0.2225, 0.7271], ["N", 0.3743, 0.4062, 0.4611], ["O", 0.4869, 0.6779, 0.96], ["O", 0.7602, 0.8004, 0.5954], ["O", 0.9227, 0.9855, 0.6844], ["O", 0.0805, 0.4668, 0.8052], ["O", 0.2696, 0.9206, 0.7717], ["Si", 0.7702, 0.8441, 0.9398], ["O", 0.613, 0.8998, 0.7766], ["N", 0.9249, 0.7764, 0.7267], ["Si", 0.2077, 0.1181, 0.7076], ["O", 0.1765, 0.0737, 0.9692], ["O", 0.2522, 0.0016, 0.5941], ["O", 0.0177, 0.5741, 0.483], ["O", 0.1036, 0.8347, 0.6009], ["Si", 0.3438, 0.1306, 0.7806], ["O", 0.9326, 0.1213, 0.5217], ["O", 0.6842, 0.7449, 0.9402], ["Si", 0.8643, 0.0871, 0.8118], ["Si", 0.7301, 0.8616, 0.5557], ["Si", 0.0816, 0.7864, 0.8443], ["Ti", 0.5058, 0.471, 0.7241], ["Si", 0.6906, 0.8986, 0.813], ["Si", 0.852, 0.2697, 0.6842], ["Si", 0.4954, 0.5395, 0.9571], ["Si", 0.5201, 0.0044, 0.5481], ["O", 0.707, 0.9522, 0.9257], ["O", 0.6228, 0.5175, 0.9641], ["O", 0.4901, 0.268, 0.5034], ["O", 0.8649, 0.8169, 0.9092], ["O", 0.3563, 0.5949, 0.8266], ["O", 0.5172, 0.2276, 0.657], ["Si", 0.8744, 0.1202, 0.895], ["O", 0.471, 0.8727, 0.7045], ["Si", 0.7125, 0.2877, 0.5814]]}, "definitions": "The barrier for holes is the channel's valence edge less the insulator's, and that for electrons is the insulator's conduction edge less the channel's. By our own rule, the glass's valence edge passes over one filled level for every 20 anions, which in oxides usually puts it 0.2 to 0.7 eV under the highest, and with nitrogen can put it further. Its conduction edge passes over up to as many empty levels that are spread over fewer than ten atoms.", "run_times": ["r²SCAN and HSE06 on the channel's crystal in our DFT code (8 atoms): 64 s on 16 vCPUs (AMD EPYC).", "melt, quench and vibrations of the glass with PET-MAD, 6 runs (116 atoms): 2,561 to 2,648 s each on 4 vCPUs (AMD EPYC).", "r²SCAN relaxation of the glass in our DFT code, 6 runs (116 atoms): 139 to 370 s each on 16 vCPUs (Intel Xeon).", "levels of the glass in our DFT code, once with HSE06 and twice with dielectric-dependent PBE0, 6 runs (116 atoms): 276 to 743 s each on 16 vCPUs (Intel Xeon).", "melt and quench of the insulator on the channel with PET-MAD, 10 runs (274 atoms): 931 to 1,778 s each on 16 vCPUs (AMD EPYC, Intel Xeon).", "r²SCAN relaxation of the stack in our DFT code, 10 runs (274 atoms): 431 to 976 s each on 16 vCPUs (AMD EPYC, Intel Xeon)."]}